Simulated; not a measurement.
{"formula": "Ta6Cu8Be15", "space_group": "Fm-3m", "property": "plasma frequency and Fermi velocity", "method": {"name": "r²SCAN", "program": "The DFT code and BoltzTraP2 26.3.1", "known_error": "In our tests on 28 metals, its plasma frequencies missed the measured ones by 13% in the median and were mostly too high, most of all in the magnets Fe and FeSn, at 1.7 and 2.6 times the measured."}, "notes": ["BoltzTraP2 interpolated the bands from 165 irreducible k-points. The sums over the Fermi surface are at 300 K, without spin–orbit coupling. The plasma frequency is Drude's, unscreened. All electrons are taken to have one mean free path λ, which isn't calculated. Correlations that make electrons heavier are left out."], "caution": "Some of these results are doubtful; see the notes after them.", "structure": {"cell": {"a": 10.759}, "sites": [["Ta", "24e", 0.3071, 0, 0], ["Cu", "32f", 0.1227, 0.1227, 0.1227], ["Be", "4a", 0, 0, 0], ["Be", "24d", 0, 0.25, 0.25], ["Be", "32f", 0.3271, 0.3271, 0.3271]], "relaxed_in": "r²SCAN", "starting_structure": "a calculated one from the Materials Project"}, "values": {"plasma_frequency_eV": 1.33, "rms_fermi_velocity_1e5_m_per_s": 2.23, "resistivity_times_mean_free_path_1e-16_ohm_m2": 71.0}, "ground_state": {"method": "r²SCAN", "program": "dft", "energy_above_hull_meV_per_atom": 0, "magnetic_order": "none"}, "notes_on_the_results": {"notes": ["On their own k-mesh, these sums have 0.15 states per eV and atom at the Fermi level.", "In this method it has few carriers, whose number rests on a slight overlap of the bands, so these figures are only rough.", "The remaining notes are on the crystal's structure and ground state.", "The ground state's bands, in r²SCAN, touch or overlap only slightly, and that functional can close a real gap."]}, "run_times": {"this_property": ["r²SCAN single point with band energies, 7 runs (29 atoms, 5×5×5 k-mesh): from 9 s (bands at 35 k-points) to 39 s (bands at 320 k-points) on 16 vCPUs (AMD EPYC), summing to 2.9 min.", "BoltzTraP2, band interpolation and Boltzmann transport, 4 runs (29 atoms, 9 bands): from 3 s (16 irreducible k-points) to 6 s (165 irreducible k-points) on 4 vCPUs (AMD EPYC), summing to 18 s.", "Together these used 47 vCPU-minutes."]}}